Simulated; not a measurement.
{"formula": "Pd3SbTe", "space_group": "Pmc2_1", "property": "plasma frequency and Fermi velocity", "method": {"name": "r²SCAN", "program": "The DFT code and BoltzTraP2 26.3.1", "known_error": "In our tests on 28 metals, its plasma frequencies missed the measured ones by 13% in the median and were mostly too high, most of all in the magnets Fe and FeSn, at 1.7 and 2.6 times the measured."}, "notes": ["BoltzTraP2 interpolated the bands from 168 irreducible k-points. The sums over the Fermi surface are at 300 K, without spin–orbit coupling. The plasma frequency is Drude's, unscreened. All electrons are taken to have one mean free path λ, which isn't calculated. Correlations that make electrons heavier are left out."], "values": {"plasma_frequency_eV": 3.49, "rms_fermi_velocity_1e5_m_per_s": 4.13, "resistivity_times_mean_free_path_1e-16_ohm_m2": 18.8, "lowest_plasma_frequency_eV": 2.37, "highest_plasma_frequency_eV": 4.61, "resistivity_times_mean_free_path_along_best_axis_1e-16_ohm_m2": 11.9, "resistivity_times_mean_free_path_along_worst_axis_1e-16_ohm_m2": 37.1}, "structure": {"cell": {"a": 4.29, "b": 7.619, "c": 6.56}, "sites": [["Pd", "2a", 0, 0.0677, 0], ["Pd", "2a", 0, 0.2993, 0.3803], ["Pd", "2b", 0.5, 0.1894, 0.6498], ["Sb", "2b", 0.5, 0.1419, 0.2437], ["Te", "2a", 0, 0.3632, 0.7772]], "relaxed_in": "r²SCAN", "starting_structure": "a calculated one from the Alexandria database"}, "ground_state": {"method": "r²SCAN", "program": "dft", "energy_above_hull_meV_per_atom": 88, "magnetic_order": "none"}, "notes_on_the_results": {"notes": ["The plasma frequency is 4.61 eV along a, 3.11 along c and 2.37 along b, with a root mean square of 3.49. On their own k-mesh, these sums have 0.59 states per eV and atom at the Fermi level.", "The resistivity times λ is 11.9 × 10⁻¹⁶ Ω m² along a, 20.5 along c and 37.1 along b, with a harmonic mean of 18.8."]}, "run_times": {"this_property": ["r²SCAN single point with band energies, 3 runs (10 atoms, 224 k-points): from 27 s (bands at 168 k-points) to 70 s (bands at 320 k-points) on 16 vCPUs (Intel Xeon), summing to 2.1 min.", "BoltzTraP2, band interpolation and Boltzmann transport, 2 runs (10 atoms, 6 bands): 4 s (75 irreducible k-points) and 4 s (168 irreducible k-points) on 4 vCPUs (AMD EPYC).", "Together these used 35 vCPU-minutes."]}}